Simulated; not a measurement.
{"film": "amorphous In–Ga–Zn oxide (In:Ga:Zn = 1:1:2)", "defect": "an oxygen vacancy", "method": "Plane-wave PAW DFT in VASP 6.6.1, with the potentials In_d, Ga_d_GW, Zn, O and H, at 450 eV, in a periodic amorphous cell of about 72 metal atoms, made self-consistent at the one k-point (¼, ¼, ¼). Each run begins with a rough one in PBEsol, which in a charged cell gives a BRMIX warning, as it starts from neutral atoms. Every run is a single point at a structure that r²SCAN relaxed in our DFT code, in a cell that a learned potential had quenched. A defect's structure is a minimum from a search about one site. It needn't be the lowest there, nor its charge the stable one. The cell has one defect for about 100 O, and a uniform background cancels any charge. Its O are matched to the perfect film's by the least movement, which also names any vacant site, and a distance from the defect is from the nearest of that site and its H. r²SCAN and LAK are meta-GGAs, and HSE06 is a screened hybrid. A quadrupole coupling, as NMR sees it, is C_Q = eQV_zz/h, where V_zz is the largest principal value in size of the electric field gradient at the nucleus, with the atoms at rest and no spin. η is that tensor's asymmetry, from 0 to 1, and near 1 the sign of C_Q means little. Q is 2.85783 for ²H, −25.58 for ¹⁷O, 772 for ¹¹⁵In, 107 for ⁷¹Ga and 122 for ⁶⁷Zn, in mb (Pyykkö, Mol. Phys. 116, 1328, 2018), the last good to 8%. The cores are frozen, so their polarisation is left out. The atoms described are any H, any hydroxyl's O, the nearest metal to any H on metal and, where electrons are trapped, the nearby metal or pair of metals whose spheres gain most s electrons in r²SCAN. Beside an H, those must also match the metals that hold the electrons in our DFT code. If that leaves no O or no metal, the most changed one is added, which is that within 4 Å whose 1s level the defect moves most, up or down. In, Ga and Zn count as bonded to O within 2.65, 2.35 and 2.5 Å, and to H within 2.45, 2.2 and 2.25, and H to O within 1.3.", "film's_making": "The film is modelled by 8 cubic, periodic and stoichiometric cells of 162 atoms, with no surface and no hydrogen of their own. A learned potential cooled each from a melt, at 30 K/ps from 1,900 to 700 K, at no pressure. Most compositions were cooled more slowly, but those like this one then tend to crystallise. r²SCAN relaxed the cells to zero pressure, though a cube keeps a shear stress of about 1 GPa, and aged them: it put a vacancy (neutral, and +2) or a proton at each O, or a hydride beside each metal atom, relaxed, undid that and relaxed again, and kept any form that was over 0.04 eV lower with no O–O or metal–metal bond. A wider search can still find lower ones. A sputtered or ALD film isn't made so, and its structure may differ.", "known_errors": "Against PySCF's r²SCAN with all electrons in 11 small molecules, the gradients at In, Ga and Zn were on average 10 to 12% too small with the usual potentials, and 2 to 4% with semicore ones, which free the next s and p shells. With either they were about 4% too small at O, and 3% too large at H. In four cells of amorphous InGaZnO₄, semicore potentials raised In's by 10%, Ga's by 9% and Zn's by 4%. No value here is corrected for that. In five defects' cells with the usual potentials, a cutoff of 600 eV or four k-points moved an element's in r²SCAN by under 1% on average. No larger cell was tried, and no second code has repeated a film.", "lab_check": "Against seven measured couplings of Zn, Ga and O in crystalline oxides and hydroxides, r²SCAN's median miss was 20%, which misses our bar of 15%, LAK's 20% and HSE06's 18%. r²SCAN's were 20 to 26% too small at three Ga, 43% at the one Zn, and up to 17% too large at three O. With semicore potentials, which we tried afterwards, its median miss was 18%. We found none at In or H, or in a film.", "series": "Quadrupole couplings: oxygen vacancies in amorphous In–Ga–Zn oxide (In:Ga:Zn = 1:1:2)", "cell": {"name": "cell 7, site 125", "atoms_with_no_defect": "In18 Ga18 Zn36 O90", "side_Å": 12.91, "film's_density_g/cm³": 5.67}, "charge": "+2", "metals_about_the_vacant_site_in_the_perfect_film": "InZn2", "atoms_within_4_Å_of_the_defect_or_described_below,_by_their_numbers_in_this_cell,_xyz_in_Å": "the vacant site: 0.00 0.00 0.00; Zn 50: -0.18 -1.88 -0.71; O 120: -1.43 1.34 -0.78; Zn 39: 2.09 -0.23 1.10; O 159: 1.26 -1.95 0.64; In 2: -2.52 0.69 0.81; O 157: -2.01 -1.88 -0.07; O 133: -0.86 2.45 1.60; O 74: -0.41 -1.23 -2.78; Ga 29: -0.79 2.96 -0.23; O 90: 1.63 0.89 2.51; Ga 18: 0.11 1.84 3.03; O 99: 3.59 -0.74 0.07; Zn 68: -2.93 0.79 -2.16; Zn 53: -1.33 -1.04 3.42; O 112: -2.95 -0.41 2.48; O 97: 0.49 3.64 -1.31", "nuclei": [{"nucleus": "¹⁷O of atom 99", "is": "the most changed O within 4 Å", "neighbours_(and_how_many_O_each_metal_has)": "Ga at 1.83 Å (4 O), Zn at 1.89 Å (3 O), In at 2.11 Å (5 O)", "from_the_defect_Å": 3.67, "in_the_perfect_film": "Ga at 1.90 Å (4 O), Zn at 2.20 Å (4 O), In at 2.24 Å (6 O), In at 2.25 Å (5 O)", "moved_from_there_Å": 0.43, "in_the_perfect_film_in_r²SCAN": {"C_Q_MHz": -2.05, "η": 0.31}, "C_Q_MHz": {"r²SCAN": 5.37, "LAK": 4.91, "HSE06": 5.61}, "η": {"r²SCAN": 0.36, "LAK": 0.35, "HSE06": 0.39}}, {"nucleus": "⁶⁷Zn of atom 39", "is": "the most changed metal within 4 Å", "neighbours": "O at 1.86, 1.89 and 1.96 Å; nearest metal Ga at 2.94 Å", "from_the_defect_Å": 2.38, "in_the_perfect_film": "O at 1.94, 1.94, 1.97 and 2.20 Å; nearest metal Zn at 2.81 Å", "moved_from_there_Å": 0.44, "in_the_perfect_film_in_r²SCAN": {"C_Q_MHz": 29.8, "η": 0.32}, "C_Q_MHz": {"r²SCAN": 51.5, "LAK": 52.1, "HSE06": 52.2}, "η": {"r²SCAN": 0.49, "LAK": 0.47, "HSE06": 0.54}}], "other_atoms_within_4_Å": {"columns": "the atom (and its neighbours), its distance from the defect in Å, C_Q in MHz in the perfect film in r²SCAN, the same here in r²SCAN, LAK and HSE06, and η here in r²SCAN", "rows": ["Zn 50 (4 O) 2.02 34.0 21.9 22.4 22.3 0.54", "O 120 (InGaZn, was InGaZn2) 2.11 3.14 -3.84 -3.62 -4.00 0.86", "O 159 (In2Zn2) 2.41 -1.54 -2.12 -2.06 -2.16 0.66", "In 2 (5 O) 2.73 323 -406 -403 -433 0.52", "O 157 (GaZn2, was InGaZn2) 2.75 -3.17 3.17 3.07 3.26 0.69", "O 133 (In2Ga2, was InGa2) 3.05 4.36 -3.64 -3.39 -3.78 0.56", "O 74 (Ga2Zn, was Ga2) 3.07 4.47 5.90 5.55 6.08 0.37", "Ga 29 (4 O) 3.07 27.1 32.3 32.3 33.5 0.60", "O 90 (Ga2Zn) 3.12 5.00 5.50 5.18 5.65 0.42", "Ga 18 (4 O) 3.55 -7.1 -8.3 -8.2 -8.7 0.68", "Zn 68 (4 O) 3.72 55.0 47.3 48.1 47.5 0.17", "Zn 53 (5 O, was 4 O) 3.82 34.9 24.4 25.0 24.4 0.17", "O 112 (InZn3, was InZn2) 3.88 5.11 -3.83 -3.63 -4.08 0.88", "O 97 (InGaZn) 3.90 5.18 5.78 5.46 5.93 0.31"]}, "run_times": ["r²SCAN ground state, with core levels and field gradients, in VASP, 2 runs (161 to 162 atoms): 493 to 710 s each on 16 vCPUs (AMD EPYC, Intel Xeon).", "LAK ground state, with core levels and field gradients, in VASP (161 atoms): 582 s on 16 vCPUs (Intel Xeon).", "HSE06 ground state, with core levels and field gradients, in VASP (161 atoms): 2,175 s on 16 vCPUs (AMD EPYC)."]}